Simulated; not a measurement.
{"formula": "Sc5Cu4Ag", "space_group": "P4/mmm", "property": "Bader charges", "method": {"name": "r²SCAN, with Bader's analysis of the density", "program": "our DFT code", "known_error": "In our tests on over 100 crystals, our DFT code's and VASP's mean charges of an element differed by 0.01 e in the median, and by about 0.3 e at most, in perchlorates, where our DFT code's match a calculation with all the electrons."}, "notes": ["A Bader charge is not an oxidation state: in a salt it's usually smaller, and in an alloy it also counts how the atoms share the space.", "Our own script averages the atoms' charges, and gives any maximum of the density on a bond between two like atoms of a non-metal or metalloid to those atoms.", "Electrons between the atoms, as in an electride, count as an atom's unless the density has a maximum there."], "structure": {"cell": {"a": 3.259, "c": 16.5}, "sites": [["Sc", "1a", 0, 0, 0], ["Sc", "2g", 0, 0, 0.1945], ["Sc", "2g", 0, 0, 0.3882], ["Cu", "2h", 0.5, 0.5, 0.0973], ["Cu", "2h", 0.5, 0.5, 0.2922], ["Ag", "1d", 0.5, 0.5, 0.5]], "relaxed_in": "r²SCAN", "starting_structure": "a calculated one from the Alexandria database"}, "values": {"mean_charges_e": {"Sc": 1.5, "Cu": -1.52, "Ag": -1.42}, "mean_basin_volumes_Å3": {"Sc": 11.7, "Cu": 22.6, "Ag": 26.4}}, "ground_state": {"method": "r²SCAN", "program": "our DFT code", "energy_above_hull_meV_per_atom": 2, "magnetic_order": "none"}, "run_times": {"this_property": ["Our DFT code, r²SCAN single point with Bader charges (10 atoms, 484 k-points): 12 s on 4 vCPUs (AMD EPYC)."]}}